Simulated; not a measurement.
{"formula": "Au5In2Al", "space_group": "Cm", "property": "electric field gradients and quadrupole couplings", "method": {"name": "r²SCAN", "program": "dft", "known_error": "These runs use's own PAW data, which differ from the ground state's."}, "notes": ["The gradients are for atoms at rest. Vzz is the tensor's principal value of largest size. A coupling is the size of eQVzz/h, for the isotope's tabulated quadrupole moment Q (Stone, IAEA, INDC(NDS)-0833, 2021). A site's number counts its element's sites in the structure's order.", "Spin–orbit coupling is left out, which can move the gradients at and beside Au and In. In our tests it moved some heavy elements' by next to nothing, and Bi's in Bi₂Se₃ by over half."], "caution": "Some of these results are doubtful; see the notes after them.", "structure": {"cell": {"a": 6.512, "b": 8.843, "c": 6.036, "beta": 115.48}, "sites": [["Au", "2a", 0, 0, 0], ["Au", "2a", 0.2699, 0, 0.7291], ["Au", "2a", 0.5321, 0, 0.4502], ["Au", "4b", 0.3244, 0.2357, 0.097], ["In", "4b", 0.3911, 0.2819, 0.5971], ["Al", "2a", 0.6582, 0, 0.107]], "relaxed_in": "r²SCAN", "starting_structure": "a calculated one from the Alexandria database"}, "values": {"sites": {"Au1": {"Vzz_1e21_V_per_m2": 21.9, "asymmetry": 0.05, "Vzz_axis": "at 84° to its shortest bond (to Al)", "isotope": "197Au", "quadrupole_coupling_size_MHz": 290, "highest_NQR_line_MHz": 145}, "Au2": {"Vzz_1e21_V_per_m2": 21.0, "asymmetry": 0.44, "Vzz_axis": "towards a neighbouring Al", "isotope": "197Au", "quadrupole_coupling_size_MHz": 277, "highest_NQR_line_MHz": 143}, "Au3": {"Vzz_1e21_V_per_m2": 11.3, "asymmetry": 0.5, "Vzz_axis": "at 73° to its shortest bond (to Al)", "isotope": "197Au", "quadrupole_coupling_size_MHz": 149, "highest_NQR_line_MHz": 77.7}, "Au4": {"Vzz_1e21_V_per_m2": -17.8, "asymmetry": 0.15, "Vzz_axis": "at 42° to its shortest bond (to Al)", "isotope": "197Au", "quadrupole_coupling_size_MHz": 236, "highest_NQR_line_MHz": 118}, "In": {"Vzz_1e21_V_per_m2": -7.35, "asymmetry": 0.5, "isotope": "115In", "quadrupole_coupling_size_MHz": 137, "highest_NQR_line_MHz": 22.4}, "Al": {"Vzz_1e21_V_per_m2": 2.51, "asymmetry": 0.84, "isotope": "27Al", "quadrupole_coupling_size_MHz": 8.91, "highest_NQR_line_MHz": 2.42}}}, "ground_state": {"method": "r²SCAN", "program": "dft", "energy_above_hull_meV_per_atom": 67, "magnetic_order": "none"}, "notes_on_the_results": {"notes": ["By Löwdin's projections in the DFT code, Au1's d orbitals hold 9.70 electrons, and dxy + dx²−y² − (dxz + dyz)/2 − dz² is −0.07, with z along the axis of Vzz; Au2's d orbitals hold 9.66 electrons, and dxy + dx²−y² − (dxz + dyz)/2 − dz² is +0.01, with z along the axis of Vzz; Au4's d orbitals hold 9.70 electrons, and dxy + dx²−y² − (dxz + dyz)/2 − dz² is +0.01, with z along the axis of Vzz. These counts move charge from anions to cations, so they compare only between sites with like neighbours, and to about 0.03 electron. A positive imbalance makes Vzz more positive, but uneven p orbitals, which aren't counted, often outweigh it.", "The gradient at Au1, Au2, Au3 and Au4 is less sure than the known error says. Those of linear gold(I) were 11 to 38% too small, and those of square-planar gold(III) up to 1.9 mm/s off, most of all where the measured one is near zero.", "At In and Al, a coarser mesh of k-points may change the gradient by up to a quarter, or by 0.04 × 10²¹ V/m² where it is small.", "Where the asymmetry is near 1, Vzz's sign and axis say little."]}, "run_times": {"this_property": ["r²SCAN single point with electric field gradients (8 atoms, 2,700 k-points): 70 s on 16 vCPUs (Intel Xeon).", "r²SCAN single point with electric field gradients on a coarser k-mesh as a check (8 atoms, 1,200 k-points): 3.0 min on 4 vCPUs (Intel Xeon).", "r²SCAN single point (8 atoms, 567 k-points): 19 s on 16 vCPUs (AMD EPYC).", "Together these used 36 vCPU-minutes."]}}